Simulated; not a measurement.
{"formula": "Na5PbO4", "space_group": "Pmmn", "property": "Bader charges", "method": {"name": "r²SCAN, with Bader's analysis of the density", "program": "our DFT code", "known_error": "In our tests on over 100 crystals, our DFT code's and VASP's mean charges of an element differed by 0.01 e in the median, and by about 0.3 e at most, in perchlorates, where our DFT code's match a calculation with all the electrons."}, "notes": ["A Bader charge is not an oxidation state: in a salt it's usually smaller, and in an alloy it also counts how the atoms share the space.", "Our own script averages the atoms' charges, and gives any maximum of the density on a bond between two like atoms of a non-metal or metalloid to those atoms.", "The values leave out spin–orbit coupling.", "The remaining notes are on the crystal's structure and ground state.", "r²SCAN can choose the wrong magnetic order, or give one to a crystal that really has none."], "caution": "The crystal's structure or ground state is in some doubt; see the notes after the results.", "values": {"mean_charges_e": {"Na": 0.85, "Pb": 1.33, "O": -1.39}, "mean_basin_volumes_Å3": {"Na": 9.5, "Pb": 24.8, "O": 22.1}}, "structure": {"origin_choice": 2, "cell": {"a": 7.329, "b": 7.975, "c": 5.507}, "sites": [["Na", "2a", 0.25, 0.25, 0.2092], ["Na", "8g", 0.0088, 0.5576, 0.2546], ["Pb", "2b", 0.25, 0.75, 0.8023], ["O", "4e", 0.25, 0.4967, 0.9861], ["O", "4f", 0.5143, 0.25, 0.4339]], "relaxed_in": "r²SCAN", "starting_structure": "a calculated one from the Alexandria database"}, "ground_state": {"method": "r²SCAN", "program": "our DFT code", "energy_above_hull_meV_per_atom": 71, "magnetic_order": "antiferromagnetic"}, "notes_on_the_results": {"notes": ["The remaining notes are on the crystal's structure and ground state.", "The ground state's band edges weren't searched for again with spin–orbit coupling, so its gap with that may be too wide.", "In r²SCAN, a gap as narrow as this crystal's is often half the real one, or less.", "By the formula's charges, its Pb has a partly filled s shell, so in the real crystal those ions may split into two valences, and have no moments. In our tests the lowest forms of BaBiO₃, SrBiO₃ and BiO₂ had two Bi sites and no moments."]}, "run_times": {"this_property": ["Our DFT code, r²SCAN single point with Bader charges (40 atoms, 150 k-points, spin-polarised): 2.8 min on 16 vCPUs (Intel Xeon)."]}}